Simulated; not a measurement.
{"formula": "C14H4N4F6", "space_group": "P-1", "property": "electric field gradients and quadrupole couplings", "method": {"name": "r²SCAN+rVV10", "program": "dft", "known_error": "In our tests on 74 crystals, 83 quadrupole couplings of various elements lay typically 10% from the measured ones, and within 25% four times in five, though small ones can be far off."}, "notes": ["The gradients are for atoms at rest. Vzz is the tensor's principal value of largest size. A coupling is the size of eQVzz/h, for the isotope's tabulated quadrupole moment Q (Stone, IAEA, INDC(NDS)-0833, 2021). A site's number counts its element's sites in the structure's order.", "Our tests had no ²H, and no ¹⁴N in a molecule. Where water or a CH₃, NH₃ or NH₄ group turns, a measured coupling is an average, and can be far smaller.", "The remaining notes are on the crystal's structure and ground state.", "In a crystal of molecules, the gap in r²SCAN+rVV10 was typically 35 to 45% narrower than by G₀W₀ in our tests."], "values": {"sites": {"C1": {"Vzz_1e21_V_per_m2": 3.29, "asymmetry": 0.53}, "C2": {"Vzz_1e21_V_per_m2": 2.66, "asymmetry": 0.05}, "C3": {"Vzz_1e21_V_per_m2": 3.61, "asymmetry": 0.38}, "C4": {"Vzz_1e21_V_per_m2": 3.22, "asymmetry": 0.53}, "C5": {"Vzz_1e21_V_per_m2": 3.42, "asymmetry": 0.35}, "C6": {"Vzz_1e21_V_per_m2": 2.12, "asymmetry": 0.22}, "C7": {"Vzz_1e21_V_per_m2": -3.96, "asymmetry": 0.03}, "H1": {"Vzz_1e21_V_per_m2": 2.65, "asymmetry": 0.06, "isotope": "2H", "quadrupole_coupling_size_MHz": 0.183, "highest_NQR_line_MHz": 0.14}, "H2": {"Vzz_1e21_V_per_m2": 2.83, "asymmetry": 0.04, "isotope": "2H", "quadrupole_coupling_size_MHz": 0.196, "highest_NQR_line_MHz": 0.149}, "N1": {"Vzz_1e21_V_per_m2": -9.48, "asymmetry": 0.24, "Vzz_axis": "at 58° to its shortest bond (to C)", "isotope": "14N", "quadrupole_coupling_size_MHz": 4.69, "highest_NQR_line_MHz": 3.8}, "N2": {"Vzz_1e21_V_per_m2": -9.74, "asymmetry": 0.25, "Vzz_axis": "at 58° to its shortest bond (to C)", "isotope": "14N", "quadrupole_coupling_size_MHz": 4.82, "highest_NQR_line_MHz": 3.92}, "F1": {"Vzz_1e21_V_per_m2": 27.4, "asymmetry": 0.04}, "F2": {"Vzz_1e21_V_per_m2": 27.5, "asymmetry": 0.06}, "F3": {"Vzz_1e21_V_per_m2": 27.3, "asymmetry": 0.02}}}, "structure": {"cell": {"a": 4.58, "b": 8.364, "c": 8.471, "alpha": 105.83, "beta": 103.53, "gamma": 99.4}, "sites": [["C", "2i", 0.0067, 0.2089, 0.4612], ["C", "2i", 0.0465, 0.0425, 0.4462], ["C", "2i", 0.1358, 0.7121, 0.4146], ["C", "2i", 0.1848, 0.9643, 0.3231], ["C", "2i", 0.2301, 0.7963, 0.3115], ["C", "2i", 0.2243, 0.2032, 0.2463], ["C", "2i", 0.3252, 0.3037, 0.1351], ["H", "2i", 0.1627, 0.5835, 0.4047], ["H", "2i", 0.3387, 0.7381, 0.2174], ["N", "2i", 0.1013, 0.2902, 0.3592], ["N", "2i", 0.2737, 0.0473, 0.2204], ["F", "2i", 0.0922, 0.3628, 0.0609], ["F", "2i", 0.4224, 0.2114, 0.012], ["F", "2i", 0.4428, 0.5573, 0.7678]], "relaxed_in": "r²SCAN+rVV10", "starting_structure": "a measured one from the Crystallography Open Database"}, "ground_state": {"method": "r²SCAN+rVV10", "program": "dft", "energy_above_hull_meV_per_atom": 226, "magnetic_order": "none"}, "notes_on_the_results": {"notes": ["By Löwdin's projections, N1's p orbital along the axis of Vzz holds 1.60 electrons, and the two across it 1.14 each on average; N2's p orbital along the axis of Vzz holds 1.61 electrons, and the two across it 1.13 each on average. These counts move charge from anions to cations, so they compare only between sites with like neighbours, and to about 0.03 electron. In our tests such counts followed large changes of a gradient, but not always those of about 10%."]}, "run_times": {"this_property": ["r²SCAN+rVV10 single point with electric field gradients (28 atoms, 160 k-points): 18 s on 16 vCPUs (AMD EPYC).", "r²SCAN+rVV10 single point (28 atoms, 160 k-points): 20 s on 16 vCPUs (AMD EPYC).", "Together these used 10 vCPU-minutes."]}}